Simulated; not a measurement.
{"formula": "RbFeS2", "space_group": "Immm", "property": "refractive index and optical absorption", "method": {"name": "r²SCAN+rVV10 by independent particles, moved to HSE06's gap, without excitons, local fields, phonons or spin–orbit coupling", "program": "dft", "known_error": "We have no test on magnets, and in our tests on 54 other crystals with direct gaps over 1.2 eV, it missed the refractive index measured below the gap by 3% on average."}, "notes": ["In a magnet one shift for all transitions is crude, and those within an ion's own shell, which colour many such crystals, are missing.", "HSE06 can open a false gap in a magnetic chalcogenide, pnictide or intermetallic compound of V, Cr, Fe, Co or Ni that is really a metal, or make a real gap far too wide: in one of our tests three times the measured one.", "The onsets share the error of HSE06's gap. In our tests on 44 magnetic insulators of 3d metals, HSE06 missed the measured gap, mostly an edge of absorption, by 0.7 eV on average, and was usually too wide.", "Coordinates of k are in the reciprocal axes of the conventional cell.", "The remaining notes are on the crystal's structure and ground state.", "A real form can lie above another if it is made at high pressure or temperature. DFT can also misrank two forms, as r²SCAN puts rutile above anatase, and hcp Co above bcc.", "Without a U, the gap in r²SCAN+rVV10 of a compound with moments on an open d shell can be several times too narrow.", "r²SCAN+rVV10 can choose the wrong magnetic order, or give one to a crystal that really has none."], "structure": {"cell": {"a": 5.386, "b": 6.854, "c": 11.232}, "sites": [["Rb", "4i", 0, 0, 0.3282], ["Fe", "4e", 0.2492, 0, 0], ["S", "4g", 0, 0.257, 0], ["S", "4j", 0.5, 0, 0.1583]], "relaxed_in": "r²SCAN+rVV10", "starting_structure": "a calculated one from the Materials Project"}, "values": {"refractive_index_at_long_wavelengths": 2.25, "electronic_permittivity": 5.08, "refractive_index_at_589_nm": 2.49, "refractive_index_at_589_nm_by_polarisation": {"along a": 2.7, "along b": 2.46, "along c": 2.3}, "birefringence_at_long_wavelengths": 0.298, "birefringence_at_589_nm": 0.397, "abbe_number": null, "onset_of_direct_absorption_at_1_per_μm_eV": 2.6, "onset_above_band_gap_eV": 0.18, "onset_of_direct_absorption_at_10_per_μm_eV": 2.84, "direct_absorption_at_589_nm_per_μm": 0, "efficiency_of_an_ideal_solar_cell_0.5_μm_thick_by_direct_absorption_percent": 9.8}, "ground_state": {"method": "r²SCAN+rVV10", "program": "dft", "energy_above_hull_meV_per_atom": 8, "magnetic_order": "antiferromagnetic"}, "notes_on_the_results": {"notes": ["Every transition is moved up by 1.14 eV, which makes the least direct gap 2.60 eV, as in HSE06. The band gap in HSE06 is 2.42 eV, and without phonons nothing is absorbed between the two.", "The transition across r²SCAN+rVV10's least direct gap, at a point near k = (0.43, 0, 0), is weak: its Kane energy 2|p|²/m is 0.27 eV, as a mean over polarisations (0.00 along a, 0.82 along b and 0.00 along c). No transition at that point up to 3.0 eV higher has a mean Kane energy of 1 eV.", "Some polarisation reaches 1 per μm at 2.60 eV, and at 2.80 eV all of them do, a spread of 0.20 eV. By axis, it is first reached at 2.80 eV along a, 2.60 eV along b and 2.79 eV along c.", "Up to 10 eV, the mean ε₂, smoothed, has peaks of 7.0 at 3.4 eV, 5.4 at 4.0 eV and 3.8 at 5.0 eV.", "The mean index rises by 0.3703 from 656 to 486 nm, for an Abbe number of 4.0, which doesn't count, since the crystal absorbs at or near those wavelengths.", "Sunlight (AM1.5G) offers 7.3 mA/cm² above the band gap of 2.42 eV, of which a film 500 nm thick on a mirror, with no reflection at its front, absorbs 5.0 by direct transitions. With only the radiative loss of a perfect absorber with that gap, a film's efficiency would be 9.8%.", "The remaining notes are on the crystal's structure and ground state.", "The crystal lies 8 meV per atom above another structure of this formula, one from the Materials Project in space group C2/c."]}, "run_times": {"this_property": ["HSE06 single point with band energies (8 atoms, 32 k-points, bands at 6 k-points, spin-polarised): 38 s on 16 vCPUs (AMD EPYC).", "r²SCAN+rVV10 single point with independent-particle optics, 2 runs (8 atoms, 240 k-points, spin-polarised): 32 s (1 k-point for the optics, 23 empty bands) and 2.3 min (48 empty bands) on 16 vCPUs (AMD EPYC).", "Together these used 56 vCPU-minutes."]}}